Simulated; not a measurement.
{"material": "amorphous Ti₆₇La₃₃ oxide", "family": "optical oxide films and glasses", "design": {"base": "Ti", "second": "La", "second_percent": 33, "third": null, "third_percent": 0, "fourth": null, "fourth_percent": 0}, "nominal_atomic_percent": {"La": 11.64, "O": 64.73, "Ti": 23.63}, "method": "One cell of this glass, which learned potentials quenched from the melt and DFT then relaxed. One cell's values scatter about the glass's. Springs kept the hot anions from pairing. So fast a quench leaves more disorder than a real glass has, and the composition may really crystallise or unmix. VASP then calculated the cells in r²SCAN+rVV10 at one k-point, without spin. A cell counts as relaxed if no force is over 0.15 eV/Å. A learned potential proposes how the ions follow a strain or a field, and directions in which it slides are pinned. That can leave one cell's modulus a fifth too high. The moduli are Voigt's averages, an upper bound. Neighbours are counted within 1.32 times the cation's usual distance to its three nearest anions, and their means are over the cations. The mean bond length averages each kind of bond's median. The formation energy is from the elements' crystals and molecules, whose runs had their own cutoff and k-meshes, with no correction. The electrons' responses are plain r²SCAN's. The spectrum is of independent electrons on a finer mesh, with the empty bands raised by HSE06's shift. Tauc's line is fitted where α is 30,000 to 200,000 per cm, and no gap is given where it ends well below the cells' lowest transitions. The index is at 633 nm, from ε∞ in a finite field, with that spectrum's dispersion.", "check_against_measurements": {"summary": "Against measurements on dense films and bulk glasses of oxides and oxynitrides, this method's mean error, and its root-mean-square error in a change, were: density 1% low and 5% (45 cases); Young's modulus 18% low and 21% (29 cases); index 1% high and 3% (34 cases); dielectric constant κ 3% low and 37% (76 cases); Tauc gap 13% low and 23% (31 cases, and 1 with no value). Over amorphous materials of all sorts, they were 1% high and 2% for 50 bond lengths, and 1% high and 13% for 53 coordination numbers. No formation energy or thermal conductivity was compared.", "properties": {"density": {"bar": "met", "least_change_taken_as_resolved": "12%"}, "Young's modulus": {"bar": "missed, with an error in a change of 21% (23% among films), against a bar of 11% and 64% for predicting no change", "least_change_taken_as_resolved": "26%"}, "refractive index": {"bar": "missed, with an error in a change of 4.1% among films, against a bar of 3.5% and 19% for predicting no change", "least_change_taken_as_resolved": "7%"}, "dielectric constant κ": {"bar": "missed, with an error in a change of 37% (45% among films), against a bar of 15% and 90% for predicting no change", "least_change_taken_as_resolved": "57%"}, "Tauc gap": {"bar": "missed, with an error in a change of 23%, against a bar of 9% and 39% for predicting no change", "least_change_taken_as_resolved": "26%"}, "mean bond length": {"bar": "missed, with an error in a change of 2.7% among films, against a bar of 2% and 22% for predicting no change", "least_change_taken_as_resolved": "4%"}, "mean coordination number": {"bar": "missed, with an error in a change of 13% (15% among films), against a bar of 10% and 69% for predicting no change", "least_change_taken_as_resolved": "17%"}}}, "known_limit": "In the comparison with measurements, five of nine films with much La or Zr had a calculated κ of 1.6 to 1.8 times the measured one, though two of LaLuO₃ had a third too little. So a rise in κ that comes from adding either may not be real.", "atoms_in_the_cell": {"La": 12, "O": 66, "Ti": 24}, "density_g_per_cm3": 5.002, "youngs_modulus_gpa": 92.454, "mean_coordination": 6.444, "mean_bond_length_angstrom": 2.194, "formation_energy_ev_per_atom": -3.525, "static_dielectric_constant": 27.477, "refractive_index": 2.262, "tauc_gap_ev": 4.317, "bulk_modulus_gpa": 100.754, "shear_modulus_gpa": 34.317, "electronic_dielectric_constant": 4.87, "hse06_gap_between_levels_at_gamma_ev": 4.365, "failures": [], "structure_from_the_learned_potential": {"cubic_cell_side_angstrom": 10.894, "positions_angstrom": {"La": [[9.059, 3.823, 9.124], [0.105, 1.944, 6.073], [4.225, 0.842, 7.247], [6.926, 7.306, 7.87], [0.794, 10.124, 8.575], [2.323, 1.126, 1.473], [2.54, 7.778, 2.272], [6.054, 1.129, 10.829], [8.845, 2.82, 2.972], [8.785, 8.559, 10.753], [9.544, 9.052, 5.601], [6.564, 6.343, 3.737]], "O": [[2.43, 1.761, 10.261], [9.724, 0.352, 7.29], [6.671, 1.33, 6.899], [2.896, 7.356, 9.562], [6.173, 3.887, 10.442], [0.834, 8.877, 6.539], [4.002, 9.673, 5.604], [1.595, 2.62, 7.748], [4.217, 5.704, 3.959], [4.767, 6.289, 1.154], [10.773, 1.031, 1.717], [1.457, 3.564, 1.525], [3.03, 10.175, 8.778], [6.049, 7.992, 10.067], [7.531, 10.071, 6.224], [5.34, 5.724, 8.61], [7.307, 7.173, 1.482], [4.833, 2.102, 9.116], [1.274, 9.743, 1.351], [9.108, 5.073, 3.889], [5.968, 7.588, 5.609], [6.975, 4.592, 1.956], [0.272, 8.264, 3.29], [10.153, 10.448, 10.325], [8.122, 1.347, 9.443], [4.488, 0.55, 2.321], [8.219, 1.195, 1.141], [5.605, 10.442, 9.017], [0.231, 2.843, 3.923], [8.196, 9.345, 8.619], [2.506, 7.708, 4.977], [4.484, 8.035, 7.749], [8.028, 2.47, 5.219], [0.371, 10.613, 4.422], [8.29, 6.009, 10.05], [4.839, 8.426, 2.889], [0.484, 4.82, 9.911], [1.524, 6.186, 7.769], [10.724, 2.285, 9.875], [6.559, 10.06, 3.785], [7.302, 5.15, 5.865], [1.423, 6.48, 0.585], [10.81, 6.456, 5.239], [7.028, 3.715, 7.979], [1.97, 0.368, 6.382], [6.735, 9.816, 1.057], [4.581, 3.03, 1.614], [5.09, 0.959, 4.826], [3.258, 4.414, 9.161], [4.773, 3.469, 6.755], [10.874, 7.978, 9.486], [6.757, 1.632, 2.976], [0.869, 5.56, 2.885], [9.838, 4.083, 6.862], [8.981, 6.908, 6.934], [8.647, 7.578, 4.04], [5.655, 3.646, 4.435], [4.09, 9.117, 0.394], [2.702, 9.999, 3.486], [9.831, 6.524, 1.444], [3.17, 2.972, 3.886], [9.485, 4.095, 0.875], [9.223, 9.592, 1.977], [8.743, 0.335, 4.028], [1.93, 4.664, 5.225], [3.669, 5.977, 6.449]], "Ti": [[7.12, 0.585, 5.094], [7.989, 0.14, 7.967], [9.19, 5.444, 5.87], [1.691, 3.135, 9.399], [0.024, 10.064, 2.575], [5.376, 4.547, 1.02], [9.795, 1.129, 0.07], [1.551, 3.897, 3.454], [1.895, 9.816, 5.281], [1.132, 6.678, 9.62], [6.713, 3.364, 6.155], [1.593, 6.383, 5.952], [5.623, 8.111, 0.92], [8.262, 5.634, 0.895], [5.076, 2.177, 3.333], [3.929, 4.429, 5.111], [3.592, 6.11, 8.372], [7.731, 10.643, 2.444], [10.096, 6.715, 3.368], [4.268, 7.842, 5.939], [4.578, 10.121, 3.677], [0.382, 4.999, 1.007], [5.273, 3.779, 8.69], [4.368, 9.145, 9.428]]}}, "structure_relaxed_by_dft": {"cubic_cell_side_angstrom": 10.873, "positions_angstrom": {"La": [[9.022, 3.82, 9.11], [0.142, 1.896, 6.155], [4.157, 0.875, 7.257], [6.924, 7.267, 7.862], [0.811, 9.93, 8.538], [2.313, 1.148, 1.513], [2.547, 7.769, 2.248], [6.022, 1.162, 10.81], [8.885, 2.778, 2.947], [8.768, 8.513, 10.747], [9.494, 9.025, 5.548], [6.596, 6.287, 3.74]], "O": [[2.46, 1.828, 10.295], [9.723, 0.267, 7.285], [6.643, 1.362, 6.879], [2.834, 7.415, 9.508], [6.187, 3.876, 10.423], [0.891, 8.617, 6.473], [4.017, 9.662, 5.573], [1.791, 2.56, 7.693], [4.257, 5.784, 4.03], [4.736, 6.292, 1.178], [10.732, 1.038, 1.705], [1.421, 3.524, 1.592], [3.015, 10.206, 8.818], [6.025, 7.984, 10.048], [7.508, 10.07, 6.217], [5.314, 5.741, 8.634], [7.284, 7.136, 1.454], [4.803, 2.131, 9.1], [1.275, 9.718, 1.344], [9.054, 5.065, 3.861], [6.019, 7.58, 5.614], [6.942, 4.572, 1.949], [0.279, 8.242, 3.272], [10.166, 10.417, 10.275], [8.13, 1.349, 9.414], [4.477, 0.586, 2.313], [8.211, 1.18, 1.109], [5.598, 10.449, 8.99], [0.213, 2.826, 4.028], [8.154, 9.306, 8.616], [2.554, 7.719, 4.868], [4.475, 8.047, 7.718], [7.99, 2.448, 5.178], [0.351, 10.54, 4.454], [8.254, 5.99, 10.012], [4.819, 8.449, 2.885], [0.481, 4.763, 9.901], [1.495, 6.145, 7.764], [10.724, 2.248, 9.735], [6.537, 10.08, 3.774], [7.31, 5.127, 5.87], [1.472, 6.406, 0.583], [10.767, 6.421, 5.189], [6.994, 3.733, 7.961], [1.911, 0.216, 6.438], [6.723, 9.786, 1.062], [4.553, 3.054, 1.613], [5.076, 0.991, 4.813], [3.238, 4.456, 9.169], [4.741, 3.527, 6.749], [10.797, 7.871, 9.495], [6.749, 1.644, 2.944], [0.826, 5.535, 2.873], [9.833, 4.03, 6.867], [8.991, 6.866, 6.919], [8.618, 7.583, 3.983], [5.642, 3.667, 4.436], [4.077, 9.102, 0.387], [2.677, 10.062, 3.478], [9.809, 6.48, 1.416], [3.164, 3.004, 3.907], [9.46, 4.048, 0.848], [9.213, 9.575, 1.96], [8.734, 0.305, 4.01], [1.934, 4.776, 5.189], [3.622, 6.042, 6.459]], "Ti": [[7.099, 0.607, 5.08], [7.967, 0.11, 7.951], [9.19, 5.397, 5.866], [1.718, 3.12, 9.352], [0.022, 10.058, 2.56], [5.35, 4.554, 1.003], [9.784, 1.125, 0.005], [1.523, 3.897, 3.526], [1.899, 9.73, 5.226], [1.12, 6.601, 9.616], [6.68, 3.348, 6.143], [1.532, 6.558, 5.975], [5.607, 8.101, 0.924], [8.231, 5.59, 0.88], [5.076, 2.225, 3.332], [3.887, 4.483, 5.14], [3.572, 6.157, 8.355], [7.718, 10.638, 2.421], [10.078, 6.696, 3.334], [4.308, 7.833, 5.88], [4.576, 10.136, 3.67], [0.385, 4.947, 1.021], [5.251, 3.813, 8.681], [4.367, 9.146, 9.403]]}}, "run_times": ["melt and quench on the learned potential PET-MAD-S 1.6 (with VASP's single points, to correct its pressure), 6 runs (102 atoms): 7,509 to 12,259 s each on 4 vCPUs (AMD EPYC).", "r²SCAN+rVV10 relaxation in VASP, 6 runs (102 atoms): 505 to 2,739 s each on 16 vCPUs (AMD EPYC).", "r²SCAN response to a field in VASP, 4 runs (102 atoms): 2,411 to 4,303 s each on 16 vCPUs (AMD EPYC).", "r²SCAN+rVV10 force constants in VASP, 4 runs (102 atoms): 1,330 to 2,180 s each on 16 vCPUs (AMD EPYC).", "r²SCAN+rVV10 elastic constants in VASP, 6 runs (102 atoms): 1,744 to 3,005 s each on 16 vCPUs (AMD EPYC, Intel Xeon).", "HSE06 levels in VASP, 4 runs (102 atoms): 361 to 640 s each on 16 vCPUs (AMD EPYC).", "r²SCAN optical spectrum in VASP, 4 runs (102 atoms): 804 to 2,022 s each on 16 vCPUs (AMD EPYC, Intel Xeon)."]}